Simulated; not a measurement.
{"formula": "Mn5P4", "space_group": "I4/m", "property": "plasma frequency and Fermi velocity", "method": {"name": "r²SCAN", "program": "The DFT code and BoltzTraP2 26.3.1", "known_error": "In our tests on 28 metals, its plasma frequencies missed the measured ones by 13% in the median and were mostly too high, most of all in the magnets Fe and FeSn, at 1.7 and 2.6 times the measured."}, "notes": ["BoltzTraP2 interpolated the bands from 775 irreducible k-points. The sums over the Fermi surface are at 300 K, without spin–orbit coupling. The plasma frequency is Drude's, unscreened. All electrons are taken to have one mean free path λ, which isn't calculated. Correlations that make electrons heavier are left out.", "These are the figures of the magnetic order that is given, and can change much with that order.", "The remaining notes are on the crystal's structure and ground state.", "r²SCAN can give a metal moments that are too large, or that the real one lacks, and can choose the wrong order.", "r²SCAN's large moments on Mn made several metals' volumes over 5% too large in our tests."], "values": {"plasma_frequency_eV": 2.19, "rms_fermi_velocity_1e5_m_per_s": 2.23, "resistivity_times_mean_free_path_1e-16_ohm_m2": 26.3, "lowest_plasma_frequency_eV": 1.41, "highest_plasma_frequency_eV": 3.23, "resistivity_times_mean_free_path_along_best_axis_1e-16_ohm_m2": 13.4, "resistivity_times_mean_free_path_along_worst_axis_1e-16_ohm_m2": 50.8}, "structure": {"cell": {"a": 8.931, "c": 3.432}, "sites": [["Mn", "2a", 0, 0, 0], ["Mn", "8h", 0.2937, 0.3783, 0], ["P", "8h", 0.0603, 0.2583, 0]], "relaxed_in": "r²SCAN", "starting_structure": "a calculated one from the Alexandria database"}, "ground_state": {"method": "r²SCAN", "program": "dft", "energy_above_hull_meV_per_atom": 52, "magnetic_order": "antiferromagnetic"}, "notes_on_the_results": {"notes": ["The plasma frequency is 1.41 eV in the ab plane and 3.23 along c, with a root mean square of 2.19. On their own k-mesh, these sums have 0.56 states per eV and atom at the Fermi level.", "The resistivity times λ is 50.8 × 10⁻¹⁶ Ω m² in the ab plane and 13.4 along c, with a harmonic mean of 26.3."]}, "run_times": {"this_property": ["r²SCAN single point with band energies, 8 runs (18 atoms, 324 k-points, spin-polarised): from 14 s (bands at 46 k-points) to 57 s (bands at 320 k-points) on 16 vCPUs, summing to 4.7 min.", "BoltzTraP2, band interpolation and Boltzmann transport, 4 runs (18 atoms, 18 bands): from 4 s (46 irreducible k-points) to 8 s (290 irreducible k-points) on 4 vCPUs (AMD EPYC), summing to 22 s.", "Together these used 76 vCPU-minutes."]}}